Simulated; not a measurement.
{"formula": "Nd3BeCrS7", "space_group": "P6_3", "property": "band gap and magnetic moments under pressure", "method": {"name": "r²SCAN, from cells of slightly less and more volume with the shape and atoms relaxed, at 0 K", "program": "our DFT code", "known_error": "In our tests of r²SCAN on nine mostly stiff crystals without moments, the gap's dE/d ln V was on average 1.0 eV from the measured one and its dE/dP 7 meV per GPa, though a soft crystal's error per GPa can be many times that, and those tests say nothing of a magnet's slopes; none of those tests used our PAW files with 4f in the core."}, "notes": ["With 4f held in the core, the band edges are those of the other electrons, and the real crystal may have a 4f level between them.", "The remaining notes are on the crystal's structure and ground state.", "Nd is calculated as trivalent, with its 4f electrons held in the core, so their moment and levels are left out. Its PAW file is pslibrary's, regenerated with an added f projector that was set by agreement with VASP.", "r²SCAN can choose the wrong magnetic order, or give one to a crystal that really has none."], "caution": "The crystal's structure or ground state is in some doubt; see the notes after the results.", "structure": {"cell": {"a": 9.897, "c": 6.065}, "sites": [["Nd", "6c", 0.1518, 0.3926, 0], ["Be", "2b", "1/3", "2/3", 0.4134], ["Cr", "2a", 0, 0, 0.3169], ["S", "2b", "1/3", "2/3", 0.76], ["S", "6c", 0.0873, 0.22, 0.5725], ["S", "6c", 0.1056, 0.5823, 0.2858]], "relaxed_in": "r²SCAN", "starting_structure": "a calculated one from the Materials Project"}, "values": {"gap_slope_with_pressure_meV_per_GPa": -48.9, "gap_slope_with_log_volume_eV": 3.01, "least_direct_gap_slope_with_log_volume_eV": 3.05, "log_moment_slope_with_log_volume": 0.19, "hydrostatic_bulk_modulus_GPa": 61.5}, "ground_state": {"method": "r²SCAN", "program": "our DFT code", "energy_above_hull_meV_per_atom": 32, "band_gap_eV": 1.47, "magnetic_order_without_4f_moments": "antiferromagnetic"}, "notes_on_the_results": {"notes": ["With 2% less and more volume (steps of 0.02 in ln V), and the shape and atoms relaxed, in the same magnetic order, the pressure changes by +1.28 and −1.18 GPa, which is a bulk modulus of 61.5 GPa. Each 1% of volume changes a by 0.35% and c by 0.30%.", "The r²SCAN gap changes by −61 meV when squeezed and by +60 meV when stretched, so dE/d ln V is 3.01 eV and dE/dP is −48.9 meV per GPa.", "The least direct gap changes by −62 meV when squeezed and by +60 meV when stretched, so its dE/d ln V is 3.05 eV and its dE/dP is −49.6 meV per GPa.", "The integral of the spin density's size, which is 0.28 μB per atom, changes by −0.38% when squeezed and by +0.37% when stretched, so d ln m/d ln V is 0.19.", "The remaining notes are on the crystal's structure and ground state.", "Without a U, the gap in r²SCAN of a compound with moments on an open d shell can be several times too narrow."]}, "run_times": {"this_property": ["Our DFT code, r²SCAN relaxation in a fixed cell, 5 runs (24 atoms, 96 k-points, spin-polarised): from 43 s (1 step) to 1.7 min (4 steps) on 16 vCPUs (AMD EPYC), summing to 6.3 min.", "Our DFT code, r²SCAN single point with band energies, 3 runs (24 atoms, 96 k-points, bands at 41 k-points, spin-polarised): 49 to 53 s each on 16 vCPUs (AMD EPYC), summing to 2.5 min.", "Together these used 2.4 vCPU-hours."]}}